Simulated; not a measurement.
{"material": "amorphous Zn₅₃Si₂₀Sn₁₅In₁₂ oxide", "family": "amorphous oxide semiconductors", "design": {"base": "Zn", "second": "Si", "second_percent": 20, "third": "In", "third_percent": 12, "fourth": "Sn", "fourth_percent": 15}, "nominal_atomic_percent": {"In": 4.98, "O": 58.51, "Si": 8.3, "Sn": 6.22, "Zn": 21.99}, "method": "The learned potential PET-MAD-S 1.6 cooled 6 melts of about 100 atoms (starting temperature 2600 to 3700 K) at 57 to 81 K/ps, with its pressure corrected to DFT's, to 45% of their starting temperature, and then to 300 K in a few ps. r²SCAN+rVV10 then relaxed each glass's atoms and volume at 0 K. Springs kept the hot anions from pairing. So fast a quench leaves more disorder than a real glass has, and the composition may really crystallise or unmix. VASP then calculated the cells in r²SCAN+rVV10 at one k-point, without spin. A cell counts as relaxed if no force is over 0.15 eV/Å. A learned potential proposes how the ions follow a strain or a field, and directions in which it slides are pinned. That can leave one cell's modulus a fifth too high. The moduli are Voigt's averages, an upper bound. Neighbours are counted within 1.32 times the cation's usual distance to its three nearest anions, and their means are over the cations. The mean bond length averages each kind of bond's median. The formation energy is from the elements' crystals and molecules, whose runs had their own cutoff and k-meshes, with no correction. The electrons' responses are plain r²SCAN's. ε∞ is from our DFT code, by perturbation theory on a 3×3×3 mesh, with the cells as VASP had relaxed them. The ions' part of κ is VASP's, with Born charges from a finite field at one k-point. The spectrum is VASP's, of independent electrons on a 3×3×3 mesh, with the empty bands raised by HSE06's shift. Tauc's line is fitted where α is 30,000 to 200,000 per cm, and no gap is given where it ends well below the cells' lowest transitions. The index is at 633 nm, from our DFT code's ε∞, with that spectrum's dispersion.", "check_against_measurements": {"summary": "Against measurements on dense films and bulk glasses of oxides and oxynitrides, this method's mean error, and its root-mean-square error in a change, were: density 1% low and 5% (45 cases); Young's modulus 18% low and 21% (29 cases); index 1% high and 3% (34 cases); dielectric constant κ 3% low and 37% (76 cases); Tauc gap 13% low and 23% (31 cases, and 1 with no value). Over amorphous materials of all sorts, they were 1% high and 2% for 50 bond lengths, and 1% high and 13% for 53 coordination numbers. No formation energy or thermal conductivity was compared. Those cases had ε∞ from VASP's finite field at one k-point, so the index and κ with our DFT code's ε∞ haven't been compared with measurements.", "properties": {"density": {"bar": "met", "least_change_taken_as_resolved": "12%"}, "Young's modulus": {"bar": "missed, with an error in a change of 21% (23% among films), against a bar of 11% and 64% for predicting no change", "least_change_taken_as_resolved": "26%"}, "refractive index": {"bar": "missed, with an error in a change of 4.1% among films, against a bar of 3.5% and 19% for predicting no change", "least_change_taken_as_resolved": "7%"}, "dielectric constant κ": {"bar": "missed, with an error in a change of 37% (45% among films), against a bar of 15% and 90% for predicting no change", "least_change_taken_as_resolved": "57%"}, "mean bond length": {"bar": "missed, with an error in a change of 2.7% among films, against a bar of 2% and 22% for predicting no change", "least_change_taken_as_resolved": "4%"}, "mean coordination number": {"bar": "missed, with an error in a change of 13% (15% among films), against a bar of 10% and 69% for predicting no change", "least_change_taken_as_resolved": "17%"}}}, "density_g_per_cm3": {"mean": 5.305, "standard_error": 0.087, "cells": 6}, "youngs_modulus_gpa": {"mean": 96.907, "standard_error": 3.431, "cells": 6}, "refractive_index": {"mean": 1.95, "standard_error": 0.023, "cells": 4}, "static_dielectric_constant": {"mean": 11.888, "standard_error": 0.398, "cells": 4}, "mean_coordination": {"mean": 4.655, "standard_error": 0.054, "cells": 6}, "mean_bond_length_angstrom": {"mean": 1.972, "standard_error": 0.007, "cells": 6}, "formation_energy_ev_per_atom": {"mean": -1.985, "standard_error": 0.005, "cells": 6}, "reuss_lower_bound_on_youngs_modulus_gpa": 87.392, "neighbours": {"In": {"O": {"number": 5.733, "median_distance_angstrom": 2.163}}, "O": {"In": {"number": 0.49, "median_distance_angstrom": 2.163}, "Si": {"number": 0.57, "median_distance_angstrom": 1.632}, "Sn": {"number": 0.595, "median_distance_angstrom": 2.059}, "Zn": {"number": 1.647, "median_distance_angstrom": 2.002}}, "Si": {"O": {"number": 4.0, "median_distance_angstrom": 1.632}}, "Sn": {"O": {"number": 5.649, "median_distance_angstrom": 2.059}}, "Zn": {"O": {"number": 4.379, "median_distance_angstrom": 2.002}}}, "notes_on_the_results": {"remarks": ["HSE06's highest filled and lowest empty levels at Γ, which may be a defect's, lie 3.20, 3.00, 2.95, 2.44 eV apart in the cells. It puts the six levels on each side of the gap 1.24 eV further apart, on average, than r²SCAN does.", "No Tauc gap is given, since the fitted line ends below the cells' lowest transitions.", "The cells' own indices are 1.966, 1.883, 1.957, 1.992, and those cells' mean density is 5.319 g/cm³."]}, "run_times": ["r²SCAN response to a field in our DFT code, 4 runs (99 to 101 atoms): 27 to 30 s each on one H100."]}